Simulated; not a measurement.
{"formula": "SiO2", "space_group": "P4_2/mnm", "property": "band gap", "method": {"name": "HSE06, without phonons or spin–orbit coupling, but for the values that name the coupling", "program": "dft"}, "notes": ["The remaining notes are on the crystal's structure and ground state.", "The measured crystal that matches it was made under high pressure, and may be only metastable at normal pressure.", "A real form can lie above another if it is made at high pressure or temperature. DFT can also misrank two forms, as r²SCAN puts rutile above anatase, and hcp Co above bcc."], "caution": "The crystal's structure or ground state is in some doubt; see the notes after the results.", "values": {"band_gap_eV": 7.66, "gap_type": "direct", "valence_top_at": "Γ", "conduction_bottom_at": "Γ", "least_direct_gap_eV": 7.66, "band_gap_with_spin_orbit_eV": 7.66}, "structure": {"cell": {"a": 4.185, "c": 2.669}, "sites": [["Si", "2a", 0, 0, 0], ["O", "4f", 0.3061, 0.3061, 0]], "relaxed_in": "r²SCAN", "starting_structure": "a measured one from the Crystallography Open Database"}, "measured": ["The measured optical gap is 8.75 eV, the onset of intrinsic absorption, from 290 to 450 K, by optical absorption, on a single crystal, taken here to be of the form with space group P4_2/mnm (Trukhin et al., Solid State Communications, 2004).", "A measured optical gap includes the effect of vibrations, which usually narrow it, by as much as 1 eV in the widest gaps. The exciton's binding lowers it too, and only some calculations include that. It can lie above a calculated one where the gap is indirect or forbidden, or where it is read from a Tauc plot, which depends on the kind of transition that is assumed."], "ground_state": {"method": "r²SCAN", "program": "dft", "energy_above_hull_meV_per_atom": 143, "band_gap_eV": 6.51, "magnetic_order": "none"}, "notes_on_the_results": {"notes": ["Spin–orbit coupling doesn't change the gap in r²SCAN on this structure, and so is taken not to change HSE06's.", "The remaining notes are on the crystal's structure and ground state.", "The crystal lies 143 meV per atom above another structure of this formula, a measured one (COD 9005017) in space group P3_221."], "on_the_method": {"known_error": "In our tests on 19 crystals other than halides to which it gave over 6 eV, HSE06 missed the measured gap, mostly an edge of absorption, by 0.65 eV on average, and was usually too narrow."}}, "run_times": {"this_property": ["HSE06 single point (6 atoms, 175 k-points): 9 s on 16 vCPUs (Intel Xeon).", "r²SCAN+SOC single point with band energies (6 atoms, 180 k-points, with a search for the band edges over many further k-points): 7 s on 4 vCPUs (AMD EPYC).", "Together these used 2.9 vCPU-minutes.", "Of these, the runs added for a study of the band edges with spin–orbit coupling (methods run: r²SCAN+SOC) used 28 vCPU-seconds.", "A calculation may also rest on runs that weren't added for it."]}}